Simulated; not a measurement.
{"material": "amorphous SiO₂/largely crystalline HfO₂ with an oxide layer of 75% Sn and 25% La", "family": "dipole layers between amorphous silica and largely crystalline hafnia", "design": {"dopant": "Sn", "codopant": "La", "share": 25}, "added_cations_1e14_per_cm2": {"La": 1.81, "Sn": 5.44}, "method": "Learned potentials made this structure. NEP89 quenched the two films, and PET-MAD relaxed them, and then, with every mass set to 25 u, melted the middle of the stack at 5000 K, held it at 3200 K for 4.5 ps, cooled it to 1400 K in 9 ps and then to 100 K, and relaxed it. r²SCAN at 500 eV (PAW, Γ point, dipole correction) then relaxed it for up to 12 steps, towards 0.12 eV/Å. Atoms tagged 0 stayed where the potentials put them, and those tagged 2 moved as one body. The undoped stacks' and crystalline oxides' values were calculated beforehand in the DFT code, with the same PAW files. A threshold shift is the vacuum step of a blank, which is the same stack with a layer of HfO₂, less this stack's.", "check_against_measurements": "This method missed its check: for six elements, differences between mean shifts were 0.32 V off, where 0.25 was allowed and predicting no change gives 0.44. That supports a large change's direction, and not its size. The other quantities are unchecked. No measured shift was compared for Sn.", "limits": "There is no silicon channel, gate metal or fixed charge, and the layer was put at the interface by hand. The potentials have no explicit long-range electrostatics. PET-MAD's energies favour large dipoles more than r²SCAN's do, so it probably exaggerates differences between layers. The slab's free faces can set its gap. The melt's height is fixed by an assumed volume for each oxide, which the added thickness mostly repeats.", "note": "This is one small glass. Its step scatters from glass to glass by 0.6 to 1.2 V, depending on the layer, so only the mean of many is a prediction. A state's shares are as the DFT code divides it among the atoms, and another division would give other shares.", "zero_of_the_shifts": "The blank only adds HfO₂ to HfO₂, which should shift nothing, yet its vacuum step lies 0.26 ± 0.05 V from that of the stack with no layer, for an unknown cause. So the zero of these shifts is unsure by about that much, and those from the blank were mostly more negative than the measured ones. This layer's mean shift is negative from the blank and positive from the stack with no layer, so the calculation doesn't show which way it moves a threshold.", "threshold_shift_of_all_cells_V": {"mean": -0.218, "standard_error": 0.074, "cells": 124, "mean_from_the_stack_with_no_layer": 0.048}, "r2SCAN": {"vacuum_step_hafnia_less_silica_eV": -2.746, "slab_gap_eV": 2.454, "highest_filled_state_shares": {"Si": 0.05, "O": 0.95, "Hf": 0.0, "Sn": 0.0, "La": 0.0}, "lowest_empty_state_shares": {"Si": 0.01, "O": 0.53, "Hf": 0.23, "Sn": 0.23, "La": 0.0}, "threshold_shift_V": 1.498, "largest_force_left_eV_per_angstrom": 0.924, "dopants": {"La": {"effective_coordination_number": 5.0, "oxygen_bond_angstrom": 2.448, "share_of_its_oxygens_on_Si": 0.55, "share_of_its_oxygens_on_Hf": 0.27}, "Sn": {"effective_coordination_number": 5.27, "oxygen_bond_angstrom": 2.052, "share_of_its_oxygens_on_Si": 0.35, "share_of_its_oxygens_on_Hf": 0.54}}, "Si_O_Si_bridges": 38, "oxygens_on_one_Si": 19, "O_O_bonds": 0}, "structure_from_the_learned_potentials": {"cell_angstrom": [10.5, 10.5, 29.0], "elements": "Si O O O O O O Si O Si O O Si O Si Si O O O O O O O Si O Si Si Si O Si O O Si O Si O O O Si Si O O O O O O Si Si O O O O O O Si Si O O O O O Si Si O O O O Si O Si O Si Hf O O Hf O O Hf Hf Hf O O Hf O O Hf O O O O O O Hf Hf O O Hf O O O O O O O O Hf O O Hf O O Hf Hf O O Hf O O O O O O Hf O Hf O O O Hf O O O Hf Hf Hf Hf O O O O O Hf Hf O O O Sn O O O La O O Sn Sn O La O O Sn Sn O O Sn O O", "tags": "11101010101011101001100101010110001111101001011000011100110100110100000121111222111222112121221211121112111222122122121122212111121221212121222211111111111111111111111", "positions_angstrom": [[8.05, 3.767, 14.856], [4.093, 9.504, 9.601], [6.972, 2.188, 18.077], [4.388, 4.452, 5.963], [4.345, 2.22, 14.685], [7.135, 4.186, 5.896], [4.842, 5.589, 13.682], [8.097, 5.47, 6.271], [7.411, 0.644, 12.366], [2.338, 1.19, 5.707], [6.564, 1.139, 9.701], [5.652, 2.505, 7.34], [3.641, 8.04, 9.055], [7.354, 6.943, 9.698], [9.04, 4.054, 10.867], [0.326, 8.301, 8.332], [6.528, 9.19, 10.845], [5.387, 7.601, 7.941], [7.51, 8.94, 6.874], [1.81, 0.094, 14.079], [4.034, 6.235, 18.88], [2.685, 3.723, 7.675], [7.8, 0.941, 7.464], [0.913, 1.203, 10.893], [9.202, 10.196, 5.319], [6.422, 0.3, 11.126], [0.176, 9.542, 5.65], [1.23, 3.763, 15.203], [9.549, 5.746, 5.57], [3.714, 0.419, 10.276], [0.653, 2.283, 15.542], [5.148, 8.707, 5.679], [6.307, 1.23, 8.112], [0.181, 9.492, 7.264], [6.356, 6.274, 13.74], [4.838, 0.647, 11.445], [9.961, 8.279, 9.633], [2.041, 8.408, 8.657], [7.283, 5.486, 8.963], [5.132, 10.328, 5.935], [9.206, 3.324, 13.807], [1.743, 5.409, 5.735], [5.978, 4.854, 8.177], [1.07, 2.216, 9.554], [0.517, 6.892, 7.542], [3.575, 1.724, 9.265], [3.019, 7.508, 18.732], [0.481, 6.482, 5.968], [0.49, 7.967, 5.182], [2.345, 2.781, 5.25], [3.814, 0.568, 5.39], [3.533, 6.817, 10.077], [2.194, 6.673, 13.517], [9.807, 4.05, 20.041], [2.765, 4.144, 6.105], [6.256, 7.944, 6.61], [7.671, 4.496, 10.187], [6.646, 6.775, 12.198], [8.501, 5.274, 7.847], [2.263, 0.315, 10.978], [6.557, 0.323, 5.272], [7.849, 10.387, 6.203], [7.282, 7.783, 11.11], [6.628, 7.529, 14.701], [1.267, 0.123, 5.078], [8.866, 2.524, 11.098], [5.297, 0.058, 7.561], [2.272, 2.344, 8.42], [1.971, 1.234, 7.291], [5.749, 4.013, 6.786], [7.004, 6.656, 5.991], [10.093, 8.901, 11.141], [9.963, 2.243, 23.487], [1.958, 7.526, 20.076], [7.082, 3.93, 20.159], [0.477, 5.657, 19.772], [1.864, 0.46, 20.294], [3.565, 3.992, 23.914], [2.122, 7.49, 22.392], [4.713, 5.74, 23.48], [3.047, 3.979, 18.266], [9.571, 0.166, 14.202], [5.046, 4.137, 16.527], [9.961, 5.742, 23.496], [5.963, 5.741, 21.895], [6.005, 0.49, 23.861], [0.459, 2.314, 19.818], [1.862, 4.022, 20.273], [8.813, 7.493, 23.922], [1.044, 10.058, 18.038], [8.816, 0.499, 23.922], [1.908, 2.284, 18.427], [8.814, 3.991, 23.917], [4.711, 9.238, 23.486], [0.49, 9.381, 19.794], [0.712, 9.235, 21.91], [2.726, 0.306, 16.448], [8.443, 4.076, 18.336], [7.036, 5.769, 18.292], [0.756, 3.994, 23.86], [0.38, 5.137, 15.469], [5.618, 0.206, 15.88], [9.083, 7.735, 16.633], [3.24, 9.239, 22.098], [7.22, 9.263, 18.313], [9.562, 2.337, 18.308], [2.967, 0.484, 18.433], [8.492, 2.243, 22.098], [0.756, 0.492, 23.86], [7.378, 7.492, 22.389], [9.736, 0.427, 19.962], [3.564, 7.49, 23.913], [9.963, 9.242, 23.497], [5.763, 5.574, 19.805], [8.491, 9.244, 22.111], [3.237, 5.741, 22.097], [8.408, 0.67, 18.427], [0.719, 2.241, 21.905], [4.559, 3.904, 19.739], [7.063, 0.535, 20.213], [0.711, 5.745, 21.908], [3.243, 2.239, 22.104], [6.005, 3.997, 23.861], [5.667, 2.206, 19.733], [3.565, 0.488, 23.917], [5.806, 9.384, 19.806], [0.63, 2.015, 12.224], [4.373, 2.023, 17.973], [9.159, 0.049, 16.753], [7.379, 0.493, 22.394], [9.744, 7.773, 19.713], [8.49, 5.743, 22.107], [6.004, 7.487, 23.856], [0.427, 6.802, 16.52], [7.376, 3.994, 22.388], [0.573, 0.274, 15.775], [4.711, 2.24, 23.493], [6.731, 7.492, 20.204], [5.965, 2.247, 21.91], [9.626, 5.789, 18.193], [0.755, 7.493, 23.87], [5.966, 9.236, 21.903], [2.127, 3.99, 22.388], [2.128, 0.489, 22.389], [1.543, 5.322, 18.153], [4.558, 0.513, 19.918], [3.962, 8.866, 18.853], [5.692, 2.204, 16.326], [10.252, 5.012, 11.039], [10.191, 0.032, 10.917], [3.928, 9.028, 13.898], [1.975, 5.824, 11.606], [7.326, 5.03, 14.139], [2.1, 7.602, 17.434], [3.815, 0.274, 14.765], [8.226, 7.418, 18.382], [8.429, 4.122, 16.39], [7.653, 9.462, 15.098], [8.718, 8.314, 11.776], [2.161, 3.974, 13.828], [3.955, 4.232, 14.783], [1.948, 8.594, 13.691], [7.135, 2.423, 14.995], [2.533, 3.942, 16.263], [9.237, 1.575, 12.841], [0.883, 8.314, 11.91], [0.705, 8.482, 15.312]]}, "structure_after_r2SCAN": {"cell_angstrom": [10.5, 10.5, 29.0], "elements": "Si O O O O O O Si O Si O O Si O Si Si O O O O O O O Si O Si Si Si O Si O O Si O Si O O O Si Si O O O O O O Si Si O O O O O O Si Si O O O O O Si Si O O O O Si O Si O Si Hf O O Hf O O Hf Hf Hf O O Hf O O Hf O O O O O O Hf Hf O O Hf O O O O O O O O Hf O O Hf O O Hf Hf O O Hf O O O O O O Hf O Hf O O O Hf O O O Hf Hf Hf Hf O O O O O Hf Hf O O O Sn O O O La O O Sn Sn O La O O Sn Sn O O Sn O O", "tags": "11101010101011101001100101010110001111101001011000011100110100110100000121111222111222112121221211121112111222122122121122212111121221212121222211111111111111111111111", "positions_angstrom": [[7.717, 4.257, 14.113], [4.078, 9.458, 9.581], [6.568, 2.667, 17.355], [4.388, 4.452, 5.963], [3.84, 2.725, 14.116], [7.135, 4.186, 5.896], [4.768, 5.671, 13.079], [8.097, 5.47, 6.271], [7.22, 0.736, 12.245], [2.338, 1.19, 5.707], [6.439, 1.435, 9.683], [5.652, 2.505, 7.34], [3.614, 8.009, 9.006], [7.398, 7.034, 9.511], [8.914, 4.11, 11.012], [0.326, 8.301, 8.332], [6.701, 9.483, 10.338], [5.387, 7.601, 7.941], [7.51, 8.94, 6.874], [1.599, 0.21, 13.586], [3.604, 6.635, 18.242], [2.685, 3.723, 7.675], [7.8, 0.941, 7.464], [0.863, 1.231, 10.777], [9.202, 10.196, 5.319], [6.318, 0.434, 10.947], [0.176, 9.542, 5.65], [0.778, 3.965, 14.534], [9.549, 5.746, 5.57], [3.634, 0.374, 10.195], [0.158, 2.507, 14.855], [5.148, 8.707, 5.679], [6.307, 1.23, 8.112], [0.181, 9.492, 7.264], [6.051, 6.685, 13.294], [4.745, 0.609, 11.386], [9.952, 8.237, 9.624], [1.994, 8.427, 8.703], [7.289, 5.482, 8.968], [5.132, 10.328, 5.935], [8.71, 3.687, 12.862], [1.743, 5.409, 5.735], [5.978, 4.854, 8.177], [1.046, 2.244, 9.483], [0.517, 6.892, 7.542], [3.558, 1.712, 9.252], [2.617, 7.92, 18.051], [0.481, 6.482, 5.968], [0.49, 7.967, 5.182], [2.345, 2.781, 5.25], [3.814, 0.568, 5.39], [3.51, 6.76, 9.983], [2.208, 6.698, 13.71], [9.372, 4.456, 19.332], [2.765, 4.144, 6.105], [6.256, 7.944, 6.61], [7.542, 4.699, 10.379], [6.218, 7.402, 11.843], [8.501, 5.274, 7.847], [2.175, 0.289, 10.875], [6.557, 0.323, 5.272], [7.849, 10.387, 6.203], [7.233, 8.025, 10.779], [6.1, 7.821, 14.426], [1.267, 0.123, 5.078], [8.892, 2.563, 10.608], [5.297, 0.058, 7.561], [2.272, 2.344, 8.42], [1.971, 1.234, 7.291], [5.749, 4.013, 6.786], [7.004, 6.656, 5.991], [10.04, 8.917, 11.101], [9.5, 2.666, 22.777], [1.53, 7.947, 19.378], [6.663, 4.349, 19.462], [0.048, 6.057, 19.064], [1.415, 0.867, 19.61], [3.102, 4.415, 23.203], [1.659, 7.914, 21.682], [4.25, 6.163, 22.77], [2.666, 4.388, 17.572], [9.322, 0.27, 13.732], [4.444, 4.686, 16.011], [9.498, 6.166, 22.785], [5.5, 6.164, 21.185], [5.542, 0.913, 23.151], [0.041, 2.71, 19.11], [1.417, 4.457, 19.581], [8.35, 7.917, 23.212], [0.7, 10.427, 17.359], [8.353, 0.922, 23.211], [1.52, 2.688, 17.787], [8.351, 4.414, 23.207], [4.248, 9.661, 22.775], [0.058, 9.77, 19.085], [0.249, 9.659, 21.2], [2.44, 0.703, 15.848], [8.036, 4.457, 17.626], [6.632, 6.166, 17.572], [0.293, 4.417, 23.15], [-0.089, 5.34, 14.76], [5.342, 0.768, 15.26], [8.746, 8.063, 15.912], [2.777, 9.662, 21.388], [6.805, 9.633, 17.601], [9.162, 2.729, 17.618], [2.599, 0.919, 17.792], [8.029, 2.667, 21.388], [0.293, 0.916, 23.15], [6.915, 7.916, 21.678], [9.309, 0.812, 19.239], [3.101, 7.914, 23.202], [9.5, 9.665, 22.787], [5.348, 5.99, 19.088], [8.028, 9.668, 21.401], [2.774, 6.164, 21.386], [7.98, 1.084, 17.738], [0.256, 2.665, 21.194], [4.141, 4.317, 19.092], [6.639, 0.949, 19.494], [0.248, 6.168, 21.198], [2.78, 2.663, 21.393], [5.542, 4.42, 23.15], [5.254, 2.638, 19.021], [3.102, 0.912, 23.206], [5.391, 9.784, 19.096], [0.498, 2.09, 12.056], [3.984, 2.475, 17.313], [8.792, 0.36, 16.186], [6.916, 0.917, 21.683], [9.308, 8.163, 18.992], [8.027, 6.167, 21.397], [5.541, 7.91, 23.146], [0.066, 7.001, 15.848], [6.913, 4.417, 21.678], [0.276, 0.454, 15.221], [4.248, 2.664, 22.782], [6.304, 7.899, 19.511], [5.502, 2.67, 21.2], [9.215, 6.174, 17.48], [0.292, 7.916, 23.16], [5.503, 9.66, 21.193], [1.664, 4.414, 21.677], [1.665, 0.913, 21.679], [1.101, 5.707, 17.431], [4.156, 0.936, 19.249], [3.554, 9.27, 18.203], [5.254, 2.786, 15.613], [10.156, 5.091, 10.9], [10.133, 0.041, 10.836], [3.857, 9.338, 13.606], [1.726, 5.996, 11.322], [7.371, 5.724, 13.507], [1.739, 7.942, 16.736], [3.546, 0.715, 14.158], [7.819, 7.812, 17.62], [8.137, 4.404, 15.674], [7.195, 9.783, 14.513], [8.604, 8.413, 11.673], [1.719, 4.192, 13.178], [3.377, 4.889, 14.221], [1.993, 8.683, 13.534], [6.581, 3.106, 14.174], [2.02, 4.191, 15.629], [9.063, 1.631, 12.37], [0.825, 8.268, 11.849], [0.389, 8.732, 14.774]]}, "run_times": ["melt and quench of 2 cells with the learned potential PET-MAD, 64 runs (167 atoms): 2,199 to 6,487 s each on 4 vCPUs (AMD EPYC, Intel Xeon).", "r²SCAN relaxation, 127 runs (167 atoms): 126 to 1,233 s each on 16 vCPUs (AMD EPYC, Intel Xeon).", "HSE06 single point, 4 runs (167 atoms): 661 to 1,401 s each on 16 vCPUs (AMD EPYC, Intel Xeon)."]}